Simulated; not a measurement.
{"formula": "Ti4InGaN2", "space_group": "P-6m2", "property": "optical response and colour of a metal", "method": {"name": "r²SCAN", "program": "dft", "known_error": "In our tests on 21 metals, its reflectance near 633 nm missed the measured one by 4 percentage points in the median, but by 19 to 28 in copper, TiN and AuAl₂, and in an earlier test by 38 in VN."}, "notes": ["The spectrum is that of independent particles, without local fields or spin–orbit coupling. The free electrons' damping isn't calculated, but taken as 0.1 eV. The transitions between bands are smeared by 0.1 eV, and their lifetimes, which would smooth peaks and dips, are left out.", "A reflectance is a flat surface's at normal incidence, and the colour is that of its mirror reflection in daylight. They and ε are means over polarisations. The film is free-standing and has that mean ε, and the sunlight is AM1.5G. The sphere is far smaller than the wavelength, and a value for a range is a mean over photon energy. The dip is the lowest clear local minimum from 390 to 750 nm, and its place is only rough.", "The lowest plasmon is taken as the first energy at which ε₁ rises through zero with an ε₂ under 2, or under 5 if that zero is sharp. The strongest peak of energy loss can lie far higher. Over 8 eV ε₁ often grazes zero, so the plasmon can be many eV wide, and another zero could have counted. Its energy hasn't been tested against measurement."], "values": {"unscreened_plasma_energy_of_free_electrons_eV": 3.26, "least_unscreened_plasma_energy_over_polarisations_eV": 2.48, "polarisation_of_plasmon_and_onset": "across c", "lowest_plasmon_eV": 14.77, "interband_onset_eV": null, "reflectance_percent": {"450 nm": 51, "550 nm": 55, "633 nm": 53, "650 nm": 53}, "permittivity_at_633_nm": {"ε1": 5.5, "ε2": 24}, "dip_in_reflectance": {"wavelength_nm": 740, "reflectance_percent": 51}, "interband_ε2": {"0.5 eV": 40, "0.75 eV": 33, "1 eV": 31, "1.25 eV": 25, "1.5 eV": 23, "2 eV": 24, "3 eV": 13, "5 eV": 12}, "colour_CIELAB": {"L*": 79, "a*": -2, "b*": 4, "C*": 4}, "sunlight_absorbed_by_an_opaque_piece_percent": 46, "daylight_through_a_10_nm_film_percent": 20, "width_of_hyperbolic_range_eV": 0.0, "absorption_of_a_small_sphere_in_water_um2_per_um3": {"400 to 700 nm": 14, "700 to 1350 nm": 5.1}, "mean_interband_ε2_from_800_to_2500_nm": 29}, "structure": {"cell": {"a": 3.033, "c": 13.642}, "sites": [["Ti", "2g", 0, 0, 0.3426], ["Ti", "2h", "1/3", "2/3", 0.176], ["In", "1a", 0, 0, 0], ["Ga", "1d", "1/3", "2/3", 0.5], ["N", "2i", "2/3", "1/3", 0.2587]], "relaxed_in": "r²SCAN", "starting_structure": "a calculated one from the Open Quantum Materials Database"}, "ground_state": {"method": "r²SCAN", "program": "dft", "energy_above_hull_meV_per_atom": 4, "magnetic_order": "none"}, "notes_on_the_results": {"notes": ["The free electrons' plasma energy is 3.26 eV (3.6 across c and 2.5 along c). The plasmon is given for light polarised across c, where the crystal conducts best. That polarisation's ε₁ first rises through zero at 0.71 eV, but with an ε₂ of 39 that is too damped to count as a plasmon. The lowest zero that is sharp, or has little loss, is the plasmon at 14.77 eV.", "Up to 8 eV, the mean ε₂ of the transitions between bands has a local peak of 13 at 4.8 eV. For light polarised across c, the ε₂ of the transitions between bands is already over 1 at 0.3 eV, the lowest energy that is looked at, so no onset is given. A clear window, in which it stays under 1 just above the plasmon, is looked for only where the plasmon lies under 5 eV.", "At 633 nm, depending on the polarisation, it reflects 56% across c and 48% along c, a contrast of 8 points.", "The absorption of a small sphere of it in water has no strong, clear peak between 0.5 and 5 eV, but rises to 42 μm² per μm³ by 5 eV. The sphere's plasmon needs ε₁ near −3.5 and a small ε₂.", "From 2.20 eV to 3.24 eV, ε₁ is negative for one polarisation and positive for another, and that is the widest of several such stretches. But to count as hyperbolic it has to be larger in size than ε₂ in both, and no such range is 0.05 eV wide. Within that stretch it comes nearest at 2.39 eV, where ε is −3.2 + 20i across c and 2.9 + 18i along c."]}, "run_times": {"this_property": ["r²SCAN single point with independent-particle optics (8 atoms, 784 k-points, 99 bands, k·p interpolation between the k-points): 76 s on 4 vCPUs (AMD EPYC)."]}}